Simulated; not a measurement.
{"formula": "Ba3Gd4O9", "space_group": "R3", "property": "magnetic ordering temperature, exchange couplings and magnons", "method": {"name": "r²SCAN fit to collinear orders' energies, with a classical Monte Carlo", "program": "The DFT code and UppASD 6.0.2", "known_error": "Our tests had too few crystals with such spins to give its error."}, "notes": ["These values belong to the calculated collinear order, which may well not be the real one, and another order would have others.", "The couplings are from the energies of collinear orders, with the relaxed crystal held. 12 runs were made, in cells of up to 32 atoms. The k-meshes have 16 to 32 points.", "The model leaves out anisotropy, which can hold a collinear order against a small gain.", "The Curie–Weiss temperature is much rougher than an ordering temperature, and can have the wrong sign where couplings compete.", "A coupling's neighbours are the number of such pairs that an atom of its first site has, on average.", "With the same couplings, quantum spins S would have mean-field and Curie–Weiss temperatures (S + 1)/S times as large as these classical ones.", "The model leaves out the spins' dipolar energy, which matters where they order at a few kelvin.", "An element's sites are numbered as they come in the structure.", "The remaining notes are on the crystal's structure and ground state.", "The gap in r²SCAN is typically 20 to 30% too narrow, by our tests.", "r²SCAN can choose the wrong magnetic order, or give one to a crystal that really has none."], "caution": "Some of these results are doubtful; see the notes after them.", "values": {"curie_temperature_K": null, "mean_field_temperature_K": null, "curie_weiss_temperature_K": -8.0, "model_keeps_the_order": false, "magnon_bandwidth_meV": null, "mean_spins_with_what_they_induce_μB": {"Gd1": 7.0, "Gd2": 7.0, "Gd3": 7.0, "Gd4": 7.0}, "chief_couplings": [{"pair": "Gd1–Gd2", "distance_Å": 3.25, "neighbours": 1, "spins": "opposed", "J_meV": -0.54}, {"pair": "Gd3–Gd4", "distance_Å": 3.26, "neighbours": 1, "spins": "opposed", "J_meV": -0.52}, {"pair": "Gd2–Gd3", "distance_Å": 3.6, "neighbours": 3, "spins": "opposed", "J_meV": -0.55}, {"pair": "Gd1–Gd4", "distance_Å": 4.44, "neighbours": 3, "spins": "opposed", "J_meV": -0.18}, {"pair": "Gd1–Gd3", "distance_Å": 4.46, "neighbours": 3, "spins": "parallel", "J_meV": -0.13}, {"pair": "Gd2–Gd4", "distance_Å": 4.47, "neighbours": 3, "spins": "parallel", "J_meV": -0.14}, {"pair": "Gd1–Gd1", "distance_Å": 6.17, "neighbours": 6, "spins": "parallel", "J_meV": -0.03}]}, "structure": {"cell": {"a": 6.165, "c": 25.827}, "sites": [["Ba", "3a", 0, 0, 0], ["Ba", "3a", 0, 0, 0.1676], ["Ba", "3a", 0, 0, 0.5785], ["Gd", "3a", 0, 0, 0.3024], ["Gd", "3a", 0, 0, 0.4282], ["Gd", "3a", 0, 0, 0.7397], ["Gd", "3a", 0, 0, 0.8661], ["O", "9b", 0.0151, 0.4304, 0.0289], ["O", "9b", 0.0939, 0.759, 0.9174], ["O", "9b", 0.1023, 0.3449, 0.4747]], "relaxed_in": "r²SCAN", "starting_structure": "a calculated one from the Open Quantum Materials Database"}, "ground_state": {"method": "r²SCAN", "program": "dft", "energy_above_hull_meV_per_atom": 33, "magnetic_order": "ferrimagnetic", "kind_of_order_is_decided_in_this_method": false}, "notes_on_the_results": {"notes": ["They are fitted to E = −Σ J e·e over pairs of unit vectors, so a positive J favours parallel spins. There are 7 couplings, out to 6.2 Å, which take in those of longer bonds. The fit misses the energies by 0.00 meV per spin, where those energies span 1.6 meV per spin.", "All of one atom's couplings add up to: Gd1 +0.52, Gd2 +1.78, Gd3 +1.78, Gd4 +0.64 meV. In such a sum each counts as positive where it favours this order. In the model, parallel spins lie 1.6 meV per spin above this order, with the structure held.", "Cooled in UppASD, the model ends in a spiral or canted state, 0.02 meV per spin below this order. That gain is 3.1% of the cooled state's energy. In that state the Gd1–Gd3 pairs at 4.46 Å that are parallel in this order have a mean cosine of +0.26, and the Gd2–Gd4 pairs at 4.47 Å that are parallel in this order have a mean cosine of +0.16.", "In a classical Monte Carlo (UppASD) the cooled state orders at 2.4 K, against 6.5 K in mean field. Since that state isn't the collinear order that was calculated, neither of its temperatures is given as a value.", "The remaining notes are on the crystal's structure and ground state.", "The magnetic order is undecided, since the lowest states are too close to rank with confidence. Its opposed Gd moments are equal, as in an antiferromagnet, and it counts as ferrimagnetic only because no symmetry relates their sites."]}, "run_times": {"this_property": ["r²SCAN single point, 8 runs (16 atoms, 32 k-points, spin-polarised): 37 to 54 s each on 4 vCPUs, summing to 5.9 min.", "r²SCAN single point, 4 runs (32 atoms, 16 k-points, spin-polarised): 49 s to 1.8 min each on 16 vCPUs, summing to 5.3 min.", "UppASD, classical Heisenberg Monte Carlo temperature scan with the model's ground state (4 spins and 17 couplings per cell, supercells of some thousands of spins): 16 s on 16 vCPUs (Intel Xeon).", "Together these used 1.9 vCPU-hours."]}}